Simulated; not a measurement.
{"formula": "Sr2TiO4", "space_group": "I4/mmm", "property": "the optical frequencies, with the atoms that move in each", "method": {"name": "lattice dynamics at Γ, starting from the crystal as relaxed in B3LYP", "program": "our DFT code", "run_in": "B3LYP", "as_run": ["Our DFT code calculated the vibrations at Γ by perturbation theory in B3LYP, for the relaxed crystal."], "in_general": "The harmonic frequencies at the zone centre of the primitive cell are calculated in the ground state's own method and magnetic order, for a metal or an insulator. They leave out the longitudinal shift, anharmonicity and the rest of the zone, so they can't show that a crystal is stable. Against 15 or more crystals' measurements, r²SCAN's and HSE06's highest frequency was typically 2 or 3% off, more if soft. Our DFT code gives the force constants, or VASP the forces on displaced atoms, from which our own scripts take them. The scripts impose the crystal's symmetry and the acoustic sum rule, and find the modes."}, "notes": ["Our DFT code calculated the vibrations at Γ by perturbation theory in B3LYP, for the relaxed crystal."], "values": {"lowest_optical_vibration_at_Γ_in_cm⁻¹": 82, "highest_vibration_at_Γ_without_the_longitudinal_shift_in_cm⁻¹": 559}, "structure": {"cell": {"a": 3.914, "c": 12.663}, "sites": [["Sr", "4e", 0, 0, 0.3542], ["Ti", "2a", 0, 0, 0], ["O", "4c", 0, 0.5, 0], ["O", "4e", 0, 0, 0.1573]], "relaxed_in": "B3LYP", "starting_structure": "a measured one from the Crystallography Open Database"}, "notes_on_the_results": {"notes": ["Optical vibrations at Γ in cm⁻¹, each with the element that has the largest share of its kinetic energy: 82 (×2, 73% O), 111 (×2, 99% Sr), 167 (×2, 64% Ti), 199 (99% Sr), 203 (41% O), 238 (×2, 98% O), 279 (×2, 99% O), 308 (100% O), 327 (51% Ti), 493 (88% O), 526 (×2, 100% O), 559 (99% O). In a polar crystal these are the transverse frequencies.", "Each element's frequency in cm⁻¹, if one of its atoms moved in every primitive cell, all in step, with the other atoms held, as a root mean square over sites and directions: Sr 132, Ti 210 and O 356. That leaves out the forces between an atom and its own copies, the nearest 3.9 Å away, so an atom that moved alone could be far faster. The root mean square of all the frequencies at Γ, with the three acoustic ones as zero, is 289 cm⁻¹."]}, "run_times": {"this_calculation": ["Our DFT code, B3LYP DFPT Γ-point phonons with their ground state (7 atoms, 147 k-points): 15 min on 16 vCPUs (Intel Xeon)."]}}